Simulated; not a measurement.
{"formula": "Cu3(PO4)2·H2O", "space_group": "C2/c", "property": "effective masses", "method": {"name": "r²SCAN without spin–orbit coupling or phonons, as the bare bands' conductivity masses, averaged over each edge's carriers at 300 K", "program": "The DFT code and BoltzTraP2 26.3.1"}, "notes": ["A carrier's mass is the harmonic mean over directions.", "The distance to the next band is the least at one k-point, among the states within 0.1 eV of the edge.", "The masses are averaged over magnetic domains.", "The moments are held in their order, which a real crystal may have lost at 300 K. Another order, even of nearly the same energy, can halve or double a heavy mass.", "Values are capped at 50 mₑ. A heavier mass is only rough, and the interpolation's noise can make it far too light.", "The remaining notes are on the crystal's structure and ground state.", "r²SCAN can choose the wrong magnetic order, or give one to a crystal that really has none."], "caution": "Some of these results are doubtful; see the notes after them.", "structure": {"cell": {"a": 17.834, "b": 6.181, "c": 12.169, "beta": 104.38}, "sites": [["Cu", "8f", 0.0895, 0.1887, 0.3611], ["Cu", "8f", 0.1137, 0.4082, 0.6826], ["Cu", "8f", 0.238, 0.0929, 0.9008], ["H", "8f", 0.0299, -0.0043, 0.136], ["H", "8f", 0.0466, 0.2357, 0.0951], ["P", "8f", 0.068, 0.3197, 0.9031], ["P", "8f", 0.2471, 0.1054, 0.6437], ["O", "8f", 0.0185, 0.2609, 0.6256], ["O", "8f", 0.0213, 0.1534, 0.1468], ["O", "8f", 0.0829, 0.4929, 0.324], ["O", "8f", 0.0968, 0.3834, 0.0267], ["O", "8f", 0.1109, 0.1188, 0.8723], ["O", "8f", 0.1632, 0.167, 0.6231], ["O", "8f", 0.2039, 0.2062, 0.3892], ["O", "8f", 0.215, 0.4471, 0.2293], ["O", "8f", 0.2446, 0.4036, 0.9273]], "relaxed_in": "r²SCAN", "starting_structure": "a measured one from the Crystallography Open Database"}, "values": {"electron_mass_mₑ": 21, "electron_masses_by_direction_mₑ": {"at 2° from c": 13, "along b": 16, "at 2° from the normal to the bc plane": "over 50"}, "electron_density_of_states_mass_mₑ": 9.5, "effective_density_of_conduction_states_at_300_K_per_cm3": 7.4e+20, "distance_to_the_next_conduction_band_of_its_spin_eV": 0.06, "hole_mass_mₑ": 9.0, "hole_masses_by_direction_mₑ": {"along a": 3.5, "along b": 24, "normal to the ab plane": "over 50"}, "hole_density_of_states_mass_mₑ": 9.5, "effective_density_of_valence_states_at_300_K_per_cm3": 7.4e+20, "distance_to_the_next_valence_band_of_its_spin_eV": 0.0}, "ground_state": {"method": "r²SCAN", "program": "dft", "energy_above_hull_meV_per_atom": 1, "magnetic_order": "antiferromagnetic"}, "notes_on_the_results": {"notes": ["Electrons: 13.0 mₑ at 2° from c, 16.0 along b and 390 at 2° from the normal to the bc plane, with a harmonic mean of 21.1. Their density-of-states mass, with all bands and valleys, is 9.55 mₑ. At the edge's own wavevector, the next band of its spin lies 0.13 eV higher. Among the states within 0.1 eV of the edge, that vertical distance falls to about 0.06 eV.", "Holes: 3.55 mₑ along a, 23.5 along b and 120 normal to the ab plane, with a harmonic mean of 9.02. Their density-of-states mass, with all bands and valleys, is 9.51 mₑ. At the edge's own wavevector, the next band of its spin lies 0.03 eV lower. Among the states within 0.1 eV of the edge, that vertical distance falls to zero.", "The gap of these bands, 1.18 eV, is well under HSE06's, 3.72, but HSE06 can overstate the gaps of such compounds, so either may be the nearer.", "The magnetic cell is twice as large as the crystal's primitive cell. That folds the bands, so the next band can be the same one, brought from another wavevector.", "The remaining notes are on the crystal's structure and ground state.", "Without a U, the gap in r²SCAN of a compound with moments on an open d shell can be several times too narrow."], "on_the_method": {"known_error": "We have no test on magnets or on bands as narrow as its electrons' and holes', whose masses depend strongly on the functional, and whose real carriers often hop as small polarons."}}, "run_times": {"this_property": ["r²SCAN single point with band energies, 13 runs (128 atoms, 36 k-points, spin-polarised): from 91 s (bands at 1 k-point) to 11 min (bands at 80 k-points) on 16 vCPUs, summing to 71 min.", "BoltzTraP2, band interpolation and Boltzmann transport (128 atoms, 54 bands, 235 irreducible k-points): 7 s on 4 vCPUs (AMD EPYC).", "Together these used 19 vCPU-hours."]}}